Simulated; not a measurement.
{"formula": "Hg2Ge2As3P", "space_group": "C2", "property": "surface energy and work function", "of": {"face": "(0 0 1)", "termination": "half a plane of As, with Hg at 0.77 Å beneath it as cut"}, "method": {"name": "r²SCAN+rVV10 on a slab", "program": "dft"}, "notes": ["The cut leaves half of one plane on each side, and a face that ends in a whole plane can have very different values.", "The cut breaks 8.1 Hg–As (2.64 to 2.65 Å) and 2.7 Ge–As (2.45 Å) bonds per nm², for the two new faces together.", "The slab is bare and stoichiometric. A learned potential (PET-OMat) chose its cut and starting positions, from which r²SCAN+rVV10 relaxed it.", "The values leave out spin–orbit coupling."], "caution": "Some of these results are doubtful; see the notes after them.", "values": {"surface_energy_J_per_m2": null, "work_function_eV": null}, "structure": {"cell": {"a": 12.597, "b": 5.904, "c": 5.866, "beta": 117.13}, "sites": [["Hg", "4c", 0.1197, 0, 0.8523], ["Ge", "4c", 0.1238, 0.5125, 0.3762], ["As", "2a", 0, 0.2838, 0], ["As", "4c", 0.2516, 0.2648, 0.7274], ["P", "2b", 0, 0.7226, 0.5]], "relaxed_in": "r²SCAN+rVV10", "starting_structure": "a calculated one from the Open Quantum Materials Database", "slab": {"atoms": 48, "thickness_A": 15.7, "surface_cell": {"a": 5.9, "b": 12.6, "gamma": 90.0}}}, "ground_state": {"method": "r²SCAN+rVV10", "program": "dft", "energy_above_hull_meV_per_atom": 44, "magnetic_order": "none"}, "notes_on_the_results": {"notes": ["More than 3.5 Å below the face, neighbouring atoms move 0.5 Å against each other as the slab relaxes, so it may no longer be a piece of this crystal. So its figures are unreliable, and none is given as a value.", "The remaining notes are on the crystal's structure and ground state.", "The ground state's bands, in r²SCAN+rVV10, touch or overlap only slightly, and that functional can close a real gap."], "on_the_method": {"known_error": "None applies, since it gives no value."}}, "run_times": {"this_property": ["The learned potential PET-OMat, first guess at the structure, which DFT may not use (8 atoms): 7 s on 4 vCPUs (AMD EPYC).", "The learned potential PET-OMat, screening and relaxations of candidate slabs, 4 runs (at most 128 atoms): from 46 s (1 face) to 6.2 min (15 faces) on 16 vCPUs, summing to 9.1 min.", "r²SCAN+rVV10 relaxation in a fixed cell, 6 runs (cell with vacuum): from 57 s (24 atoms, 42 k-points, 6 steps) to 4.6 min (48 atoms, 24 k-points, 6 steps) on 16 vCPUs, summing to 14 min.", "r²SCAN+rVV10 single point, 10 runs: from 32 s (8 atoms, 1,040 k-points) to 1.9 min (16 atoms, 520 k-points) on 16 vCPUs, summing to 13 min.", "r²SCAN+rVV10 single point (16 atoms, 650 k-points): 4.2 min on 4 vCPUs (Intel Xeon 6975P-C).", "r²SCAN+rVV10 single point (8 atoms, 1,040 k-points): 4 s on one H100 GPU.", "r²SCAN+rVV10 single point with band energies, 3 runs (48 atoms, cell with vacuum): from 2.2 min (50 k-points, bands at 18 k-points) to 3.0 min (40 k-points, bands at 17 k-points) on 16 vCPUs (AMD EPYC), summing to 7.8 min.", "Together these used 12 vCPU-hours and 4 s of an H100.", "These runs were for 6 cuts of its faces together."]}}